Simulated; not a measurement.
{"fragment": "SiHCl3", "formula": "SiHCl3", "covered_by": "Mo*, 24 in the cell, or 19.4 a nm²", "face": "tetragonal MoSi₂(112)", "about": "Part of a network of reactions for the thermal atomic layer deposition of MoSi2 on itself. The slab was cut from the crystal at rev-vdW-DF2's lattice (a = 3.215, c = 7.867 Å), and is 8.3 Å thick, with its lowest 57% of atoms held and Si outermost. In rev-vdW-DF2 it had the lowest surface energy of 19 endings of 9 low-index faces that aren't polar, each in its smallest cell, at chemical potentials midway between those of the film's equilibria with its two neighbouring solids. In rev-vdW-DF2's tests of this slab with Cl, CO and an adatom, a finer k-mesh than the energies' moved an energy of adsorption by up to 0.02 eV (1.8%), a wider cell (where the site was the same) by 0.03 eV (2.3%), and more held layers by 0.09 eV (7.4%), where the percentages are of those energies' mean size. Its outer atoms shift off their symmetric places, in patterns that lie within 0.02 eV a cell of one another. The film is taken to be this form of the crystal, though it may grow in another, or be amorphous.", "method": "Plane-wave PAW DFT in our DFT code. rev-vdW-DF2 made the structures and vibrations, from starts that learned potentials proposed, and r²SCAN+rVV10, optB88-vdW and RPBE are single points on those structures. optB88-vdW is close kin to rev-vdW-DF2, so their agreement shows little. RPBE has no dispersion, so it binds large fragments too weakly, to the slab and to each other. A star marks what is adsorbed. Energies are electronic, with no zero-point energy unless they say so. PET-MAD ran with D3 dispersion. The slab is Mo24Si60, with its lowest 48 atoms held, in a cell of 1.24 nm² by 30 Å, with a dipole correction. Its k-mesh is 2×2 shifted for structures and 3×3 for energies, which are extrapolated from a Gaussian smearing of 0.2 eV. Each energy had a search for lower electronic states. rev-vdW-DF2's also tested for a magnet, and the other methods have spin only where it found one. In a bond or a structure the slab's atoms are marked (s) and the layer's (l), and z is from the slab's highest atom under the layer alone. Atoms count as bonded within 1.22 times the sum of their covalent radii plus 0.1 Å, and hollows of different stacking aren't told apart. Wavenumbers are with the slab held still, so by the reduced mass the stretch of a bond to one of its atoms is too low, by up to about half where that atom is much the lighter. The layer is held still too, so the stretch of a heavy atom's bond to one of its light atoms can be several times too low. The layer serves as the surface. Its atoms stay near their places in the lowest arrangement found in which all touch the slab, and none of the slab's moves by over about 1.8 Å. Each energy is taken against that layer alone. Whatever the equation names is added to the whole layer. Whether such a layer would form, or last at a process's temperature, isn't tested here.", "the_layer_alone_in_rev-vdW-DF2": {"copies_by_their_bonds": {"Mo to 1 Si": 9, "Mo to 2 Mo and 5 Si": 6, "Mo to 1 Mo and 2 Si": 3, "Mo to 1 Mo and 3 Si": 3, "Mo to 2 Si": 3}, "contacts_of_bonding_length_between_copies": {"Mo–Mo": 73}}, "known_errors": ["Against 9 binding energies of H, O and small molecules on Ru, Rh and Ir, derived from measurements, the mean absolute error was 0.33 eV (29% of the mean size) in rev-vdW-DF2, 0.49 (43%) in r²SCAN+rVV10, 0.33 (29%) in optB88-vdW and 0.29 (25%) in RPBE. In rev-vdW-DF2, all of them were too strong. RPBE's error is mostly that of NH₃ and two alkanes, which it binds too weakly or not at all. In rev-vdW-DF2, 7 differences between them of over 0.2 eV (0.61 on average) were 25% off, and 100% had the right sign. So rev-vdW-DF2 missed our pass mark (0.2 eV and 25%, with differences under 50% off and 85% right in sign). Trends between faces are barely tested. No measured case had a halogen, a precursor or a large ligand, or was on Mo or a compound.", "That check is of clean faces. Among spectators only two values were checked, water's binding among O on Ru and CO's barrier to burning among O on Rh (with 0.44 of a layer, against the measured 0.5), and the mean absolute error was 0.18 eV (20% of the mean size) in rev-vdW-DF2, 0.33 (37%) in r²SCAN+rVV10, 0.18 (21%) in optB88-vdW and 0.27 (30%) in RPBE. These are too few for a pass.", "A lower arrangement may exist. A fragment that is no step's reactant has seldom had such a start.", "Of 161 random states and tops on covered faces, a search twice as long from another seed found one lower by over 0.1 eV for 29 (18%), by 1.12 eV at most, and only a higher one for 25. It found one for 1 of the 2 that had none.", "In 14 random cases with no spin in the narrower cells, VASP's r²SCAN+rVV10 gave the saddles' heights over their two ends within 0.008 eV of this program's on average (1.0% of their mean size), and 0.04 eV at worst."], "search": "The learned potential PET-MAD relaxed 112 starts, and then 64 changes to the lowest. The starts brought the free molecule down onto the layer, so a lower form may lie behind a barrier. Another learned potential relaxed the lowest again, with more starts. DFT relaxed 5 of the proposed structures.", "reaction": "SiHCl3(g) → SiHCl3*", "its_energy_eV": {"covered": {"rev-vdW-DF2": -1.16, "r²SCAN+rVV10": -1.28, "optB88-vdW": -1.22, "RPBE": -0.2, "range": "1.08 eV, 112% of their mean size (0.12 eV without RPBE)", "signs": "agree"}, "clean": {"rev-vdW-DF2": -0.4, "r²SCAN+rVV10": -0.41, "optB88-vdW": -0.5, "RPBE": 0.22}}, "rise_from_the_clean_face_eV": {"rev-vdW-DF2": -0.77, "r²SCAN+rVV10": -0.87, "optB88-vdW": -0.72, "RPBE": -0.43, "range": "0.44 eV, 63% of their mean size (0.15 eV without RPBE)", "signs": "agree"}, "in_rev-vdW-DF2": {"bonded": "Cl to 1 Mo (×2)", "bonded_on_the_clean_face": "no bond to the slab", "bonds_to_the_slab_Å": {"Cl4–Mo(l)": [2.57], "Cl5–Mo(l)": [2.54]}, "own_bonds_Å": {"Cl1–Si2": 2.05, "Si2–H3": 1.49, "Si2–Cl4": 2.11, "Si2–Cl5": 2.13}, "bader_charge_e": -0.16, "bader_charges_e": {"Cl1": -0.72, "Si2": 2.64, "H3": -0.61, "Cl4": -0.74, "Cl5": -0.73}, "work_function_eV": {"the_layer_alone": 4.26, "with_it": 3.91}, "wavenumbers_cm-1": "19 40 55 69 103 108 162 202 211 378 461 520 540 615 2096", "structure_Å": "Cl1 0.00 0.00 7.10; Si2 -0.51 0.55 5.19; H3 0.03 -0.34 4.13; Cl4 0.22 2.51 4.96; Cl5 -2.63 0.65 5.19; Mo(l) -0.16 3.01 2.47; Mo(l) -3.31 0.43 2.76"}, "notes": ["SiHCl3* is bound differently on the clean face (no bond to the slab), so the two faces' values are of unlike states."], "doubts": ["Some of these results are doubtful; see the notes after them."], "notes_on_the_results": {"doubts": ["In rev-vdW-DF2 3 of 5 starts of SiHCl3* didn't stay as they were. The lowest of those became SiHCl2* + Cl*, 3.02 eV below the given state, which may be short-lived.", "On PET-MAD 75 of 112 starts of SiHCl3* broke up, so it may split as it lands. Its state is only the lowest that stayed whole."]}, "run_times": ["a search for a fragment's layers with the learned potential PET-MAD (112 atoms): 2,851 s on 16 vCPUs (AMD EPYC).", "anneals by molecular dynamics, and relaxations with a learned potential, and not DFT (108 atoms): 99 s on one shared H100.", "relaxations with a learned potential, and not DFT, 2 runs (108 to 113 atoms): 1 to 27 s each on one shared H100.", "rev-vdW-DF2 relaxation of a slab in our DFT code, 9 runs (108 to 113 atoms): 120 to 587 s each on 16 vCPUs (AMD EPYC, Intel Xeon).", "rev-vdW-DF2 single point on a slab in our DFT code, with a search for lower electronic states, 4 runs (108 to 113 atoms): 24 to 549 s each on 16 vCPUs (AMD EPYC).", "a search for a fragment's poses with the learned potential PET-MAD (113 atoms): 2,066 s on 16 vCPUs (Intel Xeon).", "r²SCAN+rVV10 single point on a slab in our DFT code, with a search for lower electronic states, 2 runs (108 to 113 atoms): 282 to 654 s each on 16 vCPUs (AMD EPYC, Intel Xeon).", "optB88-vdW single point on a slab in our DFT code, with a search for lower electronic states, 2 runs (108 to 113 atoms): 53 to 165 s each on 16 vCPUs (AMD EPYC, Intel Xeon).", "RPBE single point on a slab in our DFT code, with a search for lower electronic states, 2 runs (108 to 113 atoms): 80 to 147 s each on 16 vCPUs (AMD EPYC, Intel Xeon).", "rev-vdW-DF2 force constants of an adsorbate by finite differences in our DFT code (113 atoms): 797 s on 16 vCPUs (AMD EPYC)."]}